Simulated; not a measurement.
{"formula": "NaLiSeO4", "space_group": "I-4", "property": "spin–orbit splittings at the band edges", "method": {"name": "r²SCAN with spin–orbit coupling", "program": "dft", "known_error": "In our tests on 11 semiconductors with no atom heavier than tellurium, r²SCAN's split-off energies were typically 5% under the measured ones (in Carrier and Wei, arXiv:cond-mat/0403409), while its gaps are usually too narrow, and its spin splittings have had only one test against measurement (Sakano et al., arXiv:1205.3005)."}, "notes": ["The bands, and so the gap, were made self-consistent with spin–orbit coupling, with no atom moved.", "Coordinates of k are in the reciprocal axes of the conventional cell.", "The remaining notes are on the crystal's structure and ground state.", "The gap in r²SCAN is typically 20 to 30% too narrow, by our tests."], "values": {"r²SCAN_gap_without_the_coupling_eV": 4.89, "r²SCAN_gap_with_the_coupling_eV": 4.89, "valence_top_at": "zone-boundary point k = (0, 0, 1)", "conduction_bottom_at": "Γ", "valence_spin_splitting_meV": 0, "valence_spin_splitting_coefficient_α_eV_Å": "under 0.05", "conduction_spin_splitting_meV": 0, "conduction_spin_splitting_coefficient_α_eV_Å": "under 0.05"}, "structure": {"cell": {"a": 5.244, "c": 7.506}, "sites": [["Na", "2a", 0, 0, 0], ["Li", "2b", 0, 0, 0.5], ["Se", "2c", 0, 0.5, 0.25], ["O", "8g", 0.1537, 0.2908, 0.3734]], "relaxed_in": "r²SCAN", "starting_structure": "a calculated one from the Alexandria database"}, "ground_state": {"method": "r²SCAN", "program": "dft", "energy_above_hull_meV_per_atom": 34, "magnetic_order": "none"}, "notes_on_the_results": {"notes": ["Without the coupling, the valence edge at the zone-boundary point k = (0, 0, 1) has three levels within 271 meV. With it, the second pair of levels there lies 10 meV lower than the first, and the third 276 meV lower. The closest fit to one threefold level has a split-off energy of 16 meV. That doesn't count as a value, since unrelated levels can fit so small an energy by chance.", "Without the coupling, the conduction edge isn't a threefold level that lies clear of the other bands, so it gets no split-off energy.", "Spins at the valence edge: the band's two branches lie within 1 meV of each other. Near the zone-boundary point k = (0, 0, 1) they have no splitting that is linear in k, or one with a coefficient under 0.05 eV Å.", "Spins at the conduction edge: the band's two branches lie within 1 meV of each other. Near Γ they have no splitting that is linear in k, or one with a coefficient under 0.05 eV Å."]}, "run_times": {"this_property": ["r²SCAN+SOC single point with band energies (7 atoms, 108 k-points, with a search for the band edges over many further k-points): 12 s on 16 vCPUs (Intel Xeon)."]}}